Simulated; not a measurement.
{"formula": "RbPbVBr6", "space_group": "C2", "property": "effective masses", "method": {"name": "r²SCAN+U+rVV10 without spin–orbit coupling or phonons, as the bare bands' conductivity masses, averaged over each edge's carriers at 300 K", "program": "The DFT code and BoltzTraP2 26.3.1"}, "notes": ["A carrier's mass is the harmonic mean over directions.", "The distance to the next band is the least at one k-point, among the states within 0.1 eV of the edge.", "A density-of-states mass is that of one band with both spins which would hold as many carriers.", "Spin–orbit coupling on its heavy atoms can change the masses markedly.", "The moments are held in their order, which a real crystal may have lost at 300 K. Another order, even of nearly the same energy, can halve or double a heavy mass.", "Values are capped at 50 mₑ. A heavier mass is only rough, and the interpolation's noise can make it far too light.", "These masses can depend strongly on the U, and with the same U two codes differed by a quarter in one of our tests. Real carriers in such a crystal may hop as small polarons, which are left out.", "Coordinates of k are in the reciprocal axes of the conventional cell.", "The remaining notes are on the crystal's structure and ground state.", "The crystal's structure is within 0.1 Å of space group P312.", "In our tests on five chlorides and bromides, the gap in r²SCAN with a U was up to 1.5 eV too narrow.", "r²SCAN+U+rVV10 can choose the wrong magnetic order, or give one to a crystal that really has none.", "With a U, an order of the d orbitals can distort a crystal far more than it really does."], "caution": "Some of these results are doubtful; see the notes after them.", "values": {"electron_mass_mₑ": 19, "electron_masses_by_direction_mₑ": {"along b": 10, "at 4° from the normal to the bc plane": 22, "at 4° from c": "over 50"}, "electron_density_of_states_mass_mₑ": 9.3, "effective_density_of_conduction_states_at_300_K_per_cm3": 7.1e+20, "conduction_bottom_at": "Γ", "distance_to_the_next_conduction_band_of_its_spin_eV": 1.2, "distance_to_the_conduction_bottom_of_the_other_spin_eV": 1.29, "hole_mass_mₑ": 2.8, "hole_masses_by_direction_mₑ": {"along b": 1.7, "at 16° from [101]": 3.5, "at 13° from [10−1]": 5.0}, "hole_density_of_states_mass_mₑ": 2.6, "effective_density_of_valence_states_at_300_K_per_cm3": 1e+20, "valence_top_at": "near k = (0.19, 0, 0.49)", "distance_to_the_next_valence_band_of_its_spin_eV": 0.37, "distance_to_the_valence_top_of_the_other_spin_eV": 0.39}, "structure": {"cell": {"a": 7.3, "b": 12.741, "c": 6.986, "beta": 90.02}, "sites": [["Rb", "2a", 0, 0, 0], ["Pb", "2b", 0, 0.6653, 0.5], ["V", "2b", 0, 0.333, 0.5], ["Br", "4c", 0.1288, 0.477, 0.7192], ["Br", "4c", 0.1489, 0.1955, 0.7178], ["Br", "4c", 0.2178, 0.8273, 0.7168]], "relaxed_in": "r²SCAN+U+rVV10 (U = 1 eV on V)", "starting_structure": "a calculated one from the Alexandria database"}, "ground_state": {"method": "r²SCAN+U+rVV10", "program": "dft", "energy_above_hull_meV_per_atom": 65, "magnetic_order": "ferromagnetic", "kind_of_order_is_decided_in_this_method": false}, "notes_on_the_results": {"notes": ["The conduction band comes within 0.02 eV of its bottom at a point near k = (0.19, 0, 0.49) too.", "Electrons, whose edge lies at Γ: 10.1 mₑ along b, 22.4 at 4° from the normal to the bc plane and 54 at 4° from c, with a harmonic mean of 18.5. Their band comes within 0.02 eV of that edge at a point near k = (0.19, 0, 0.49), where the gap counts as direct. Their density-of-states mass, that of one band with both spins which would hold as many carriers as all their valleys do, is 9.30 mₑ. At the edge's own wavevector, the next band of its spin lies 1.45 eV higher. Among the states within 0.1 eV of the edge, that vertical distance falls to about 1.20 eV. The other spin's edge lies about 1.29 eV higher.", "HSE06 puts the conduction bottom near k = (0.33, 1, 0), so the electrons' masses may differ from these.", "HSE06 puts the valence top near k = (0.33, 1, −0.33), so the holes' masses may differ from these.", "The gap of these bands, 1.10 eV, is well under HSE06's, 2.14, but HSE06 can overstate the gaps of such compounds, so either may be the nearer.", "The remaining notes are on the crystal's structure and ground state.", "The crystal's relaxation began in space group P312 with 9 atoms in the primitive cell, and didn't keep that symmetry.", "The magnetic order is undecided, since the lowest states are too close to rank with confidence.", "The gap depends on the order: in r²SCAN+U+rVV10 and on the same k-points, another state, with opposed spins and no net moment, has a gap that is 0.07 eV wider."], "on_the_method": {"known_error": "We have no test on magnets or on bands as narrow as its electrons', whose masses depend strongly on the functional and the U, and whose real carriers often hop as small polarons."}}, "run_times": {"this_property": ["r²SCAN+U+rVV10 single point with band energies, 6 runs (9 atoms, 120 k-points, spin-polarised): from 25 s (bands at 1 k-point) to 86 s (bands at 320 k-points) on 16 vCPUs (Intel Xeon), summing to 4.9 min.", "BoltzTraP2, band interpolation and Boltzmann transport (9 atoms, 4 bands, 430 irreducible k-points): 4 s on 4 vCPUs (AMD EPYC).", "Together these used 78 vCPU-minutes."]}}